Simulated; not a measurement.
{"formula": "MnNi2ZnN", "space_group": "P4/mmm", "property": "plasma frequency and Fermi velocity", "method": {"name": "r²SCAN", "program": "The DFT code and BoltzTraP2 26.3.1", "known_error": "In our tests on 28 metals, its plasma frequencies missed the measured ones by 13% in the median and were mostly too high, most of all in the magnets Fe and FeSn, at 1.7 and 2.6 times the measured."}, "notes": ["BoltzTraP2 interpolated the bands from 450 irreducible k-points. The sums over the Fermi surface are at 300 K, without spin–orbit coupling. The plasma frequency is Drude's, unscreened. All electrons are taken to have one mean free path λ, which isn't calculated. Correlations that make electrons heavier are left out.", "These are the figures of the magnetic order that is given, and can change much with that order.", "The remaining notes are on the crystal's structure and ground state.", "r²SCAN can give a metal moments that are too large, or that the real one lacks, and can choose the wrong order."], "structure": {"cell": {"a": 3.798, "c": 3.797}, "sites": [["Mn", "1a", 0, 0, 0], ["Ni", "2e", 0, 0.5, 0.5], ["Zn", "1c", 0.5, 0.5, 0], ["N", "1b", 0, 0, 0.5]], "relaxed_in": "r²SCAN", "starting_structure": "a calculated one from the Alexandria database"}, "values": {"plasma_frequency_eV": 3.11, "rms_fermi_velocity_1e5_m_per_s": 3.02, "resistivity_times_mean_free_path_1e-16_ohm_m2": 17.0, "lowest_plasma_frequency_eV": 2.85, "highest_plasma_frequency_eV": 3.23, "resistivity_times_mean_free_path_along_best_axis_1e-16_ohm_m2": 15.9, "resistivity_times_mean_free_path_along_worst_axis_1e-16_ohm_m2": 19.6}, "ground_state": {"method": "r²SCAN", "program": "dft", "energy_above_hull_meV_per_atom": 82, "magnetic_order": "antiferromagnetic"}, "notes_on_the_results": {"notes": ["The plasma frequency is 3.23 eV in the ab plane and 2.85 along c, with a root mean square of 3.11. On their own k-mesh, these sums have 0.44 states per eV and atom at the Fermi level.", "The resistivity times λ is 15.9 × 10⁻¹⁶ Ω m² in the ab plane and 19.6 along c, with a harmonic mean of 17.0."]}, "run_times": {"this_property": ["r²SCAN single point with band energies, 5 runs (10 atoms, 784 k-points, spin-polarised): from 13 s (bands at 75 k-points) to 30 s (bands at 320 k-points) on 16 vCPUs (AMD EPYC), summing to 1.7 min.", "BoltzTraP2, band interpolation and Boltzmann transport, 3 runs (10 atoms, 14 bands): from 4 s (75 irreducible k-points) to 8 s (450 irreducible k-points) on 4 vCPUs (AMD EPYC), summing to 19 s.", "Together these used 28 vCPU-minutes."]}}